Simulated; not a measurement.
{"formula": "RhAuZn6", "space_group": "Fmmm", "property": "Bader charges", "method": {"name": "r²SCAN, with Bader's analysis of the density", "program": "our DFT code", "known_error": "In our tests on over 100 crystals, our DFT code's and VASP's mean charges of an element differed by 0.01 e in the median, and by about 0.3 e at most, in perchlorates, where our DFT code's match a calculation with all the electrons."}, "notes": ["Sites are numbered by element in the order of the structure's list, and are given only where an element's atoms differ by 0.05 e or more.", "A Bader charge is not an oxidation state: in a salt it's usually smaller, and in an alloy it also counts how the atoms share the space.", "Our own script averages the atoms' charges, and gives any maximum of the density on a bond between two like atoms of a non-metal or metalloid to those atoms.", "Electrons between the atoms, as in an electride, count as an atom's unless the density has a maximum there.", "The values leave out spin–orbit coupling."], "values": {"mean_charges_e": {"Rh": -0.61, "Au": -0.76, "Zn": 0.23}, "charges_of_unlike_sites_e": {"Zn1": 0.16, "Zn2": 0.26}, "mean_basin_volumes_Å3": {"Rh": 17.4, "Au": 19.6, "Zn": 12.9}}, "structure": {"cell": {"a": 5.704, "b": 7.441, "c": 10.778}, "sites": [["Rh", "4a", 0, 0, 0], ["Au", "4b", 0, 0, 0.5], ["Zn", "8i", 0, 0, 0.2423], ["Zn", "16j", 0.25, 0.25, 0.1235]], "relaxed_in": "r²SCAN", "starting_structure": "a calculated one from the Alexandria database"}, "ground_state": {"method": "r²SCAN", "program": "our DFT code", "energy_above_hull_meV_per_atom": 85, "magnetic_order": "none"}, "run_times": {"this_property": ["Our DFT code, r²SCAN single point with Bader charges (8 atoms, 972 k-points): 41 s on 4 vCPUs (AMD EPYC)."]}}